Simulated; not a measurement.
{"formula": "Cs4CaNp3O12", "space_group": "Im-3m", "property": "magnetic ground state among collinear orders", "method": {"name": "r²SCAN+U (U = 1 eV on Np)", "program": "dft", "known_error": "Our tests don't give its error for the magnetic order of a compound of Np or Pu, and it can choose the wrong order, or give one to a crystal that really has none."}, "notes": ["The moments are spins alone, and a site's is that within a sphere whose radius is about 0.4 of its atom's shortest bond.", "A label such as O2 counts that element's sites, in the structure's order.", "The values with spin–orbit coupling rest on a further run, with no atom moved and the spins started along c. All the others leave it out. A small change in an actinide's spin doesn't show that the coupling matters little.", "The moments on neptunium are the spins alone, without the orbital moment, which opposes the spin and is usually as large or larger. The real moments on neptunium, and their order, may be quite different, or they may vanish.", "With spin–orbit coupling a gap in r²SCAN+U is usually too narrow, so it needn't be nearer the real one than the gap without."], "caution": "Some of these results are doubtful; see the notes after them.", "structure": {"cell": {"a": 8.778}, "sites": [["Cs", "8c", 0.25, 0.25, 0.25], ["Ca", "2a", 0, 0, 0], ["Np", "6b", 0, 0.5, 0.5], ["O", "12d", 0.25, 0, 0.5], ["O", "12e", 0.2806, 0, 0]], "relaxed_in": "r²SCAN+U (U = 1 eV on Np)", "starting_structure": "a calculated one from the Alexandria database"}, "values": {"magnetic_order": "antiferromagnetic", "kind_of_order_is_decided_in_this_method": true, "net_moment_μB_per_formula_unit": 0.0, "site_moments_μB": {"Np": [1.0, -1.0], "O2": [0.05, -0.05]}, "with_spin_orbit": {"sizes_of_spin_moments_μB": {"Np": 0.92}}, "without_it_on_the_same_k_points": {"sizes_of_spin_moments_μB": {"Np": 1.0}}, "list_of_orders": [{"order": "the ground state's order (spins opposed in all of the Np–Np pairs at 4.39 Å)", "energy_meV_per_magnetic_atom": -14.8}, {"order": "spins opposed in 2/3 of the Np–Np pairs at 4.39 Å", "energy_meV_per_magnetic_atom": -9.7}, {"order": "spins opposed in 1/3 of the Np–Np pairs at 4.39 Å", "energy_meV_per_magnetic_atom": -5.2}, {"order": "parallel spins", "energy_meV_per_magnetic_atom": 0}]}, "ground_state": {"method": "r²SCAN+U", "program": "dft", "energy_above_hull_meV_per_atom": 32}, "notes_on_the_results": {"notes": ["By their coarse meshes of k-points, the list's energies can be several meV off.", "Spins are opposed in all of the Np–Np pairs at 4.39 Å and in none at 6.21 Å. The spins form alternating (111) layers, 2.5 Å apart. The pairs that O bridges at over 140° are Np–O–Np at 4.39 Å (180°), all opposed.", "This is the lowest state found from five collinear starts. The list's distances and energies, per Np, are from rougher runs with fewer k-points, on the structure relaxed from parallel spins. With the full k-points, and relaxed only where that promised a gain, this state lies 14.6 meV per Np below parallel spins. Relaxing this order promised next to no gain, so its structure is the one to which the parallel start relaxed. The list leaves out the state without moments, which lies at +910.", "The electrons with a U may settle in several states, and this is the lowest that a search found in this cell.", "The ground state's band edges weren't searched for again with spin–orbit coupling, so its gap with that may be too wide."]}}